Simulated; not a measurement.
{"formula": "BaCuTiSe3", "space_group": "Cmcm", "property": "Bader charges", "method": {"name": "r²SCAN, with Bader's analysis of the density", "program": "our DFT code", "known_error": "In our tests on over 100 crystals, our DFT code's and VASP's mean charges of an element differed by 0.01 e in the median, and by about 0.3 e at most, in perchlorates, where our DFT code's match a calculation with all the electrons."}, "notes": ["Sites are numbered by element in the order of the structure's list, and are given only where an element's atoms differ by 0.05 e or more.", "A Bader charge is not an oxidation state: in a salt it's usually smaller, and in an alloy it also counts how the atoms share the space.", "Our own script averages the atoms' charges, and gives any maximum of the density on a bond between two like atoms of a non-metal or metalloid to those atoms.", "The remaining notes are on the crystal's structure and ground state.", "r²SCAN can choose the wrong magnetic order, or give one to a crystal that really has none."], "caution": "The crystal's structure or ground state is in some doubt; see the notes after the results.", "values": {"mean_charges_e": {"Ba": 1.44, "Cu": 0.36, "Ti": 1.6, "Se": -1.13}, "charges_of_unlike_sites_e": {"Se1": -1.09, "Se2": -1.15}, "mean_basin_volumes_Å3": {"Ba": 26.0, "Cu": 13.3, "Ti": 11.3, "Se": 29.7}}, "structure": {"cell": {"a": 4.044, "b": 13.831, "c": 9.988}, "sites": [["Ba", "4c", 0, 0.2474, 0.25], ["Cu", "4c", 0, 0.5309, 0.25], ["Ti", "4a", 0, 0, 0], ["Se", "4c", 0, 0.9338, 0.25], ["Se", "8f", 0, 0.3743, 0.5486]], "relaxed_in": "r²SCAN", "starting_structure": "a calculated one from the Alexandria database"}, "ground_state": {"method": "r²SCAN", "program": "our DFT code", "energy_above_hull_meV_per_atom": 49, "magnetic_order": "ferromagnetic", "kind_of_order_is_decided_in_this_method": false}, "notes_on_the_results": {"notes": ["The remaining notes are on the crystal's structure and ground state.", "The magnetic order is undecided, since the lowest states are too close to rank with confidence.", "Without a U, the gap in r²SCAN of a compound with moments on an open d shell can be several times too narrow."]}, "run_times": {"this_property": ["Our DFT code, r²SCAN single point with Bader charges (12 atoms, 144 k-points, spin-polarised): 2.7 min on 4 vCPUs (Intel Xeon)."]}}